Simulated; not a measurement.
{"formula": "Ga7AlSb8", "space_group": "F-43m", "property": "surface energy and band edges", "of": {"face": "(3 1 1)", "terminations": ["4 Sb, with Ga3Al at 0.46 Å beneath it as cut", "4 Ga, with 4 Sb at 0.46 Å beneath it as cut"]}, "method": {"name": "r²SCAN+rVV10 on a slab", "program": "dft"}, "notes": ["The cut breaks 8.9 Ga–Sb (2.64 to 2.65 Å) and 0.8 Al–Sb (2.65 Å) bonds per nm², for the two new faces together.", "The slab's two sides differ, so its energy and stress are their means, and any pair of numbers is in the order of the terminations.", "The slab is bare and stoichiometric. A learned potential (PET-OMat) chose its cut.", "The values leave out spin–orbit coupling.", "The remaining notes are on the crystal's structure and ground state.", "Without spin–orbit coupling, a narrow gap in r²SCAN+rVV10 of a compound of Sb, Te, Hg or Tl can be too wide as well as too narrow.", "With spin–orbit coupling a gap in r²SCAN+rVV10 is usually too narrow, so it needn't be nearer the real one than the gap without."], "caution": "Some of these results are doubtful; see the notes after them.", "values": {"mean_surface_energy_J_per_m2": null, "ionisation_energy_eV": null, "electron_affinity_eV": null}, "structure": {"cell": {"a": 12.222}, "sites": [["Ga", "4a", 0, 0, 0], ["Ga", "24g", 0.0002, 0.25, 0.25], ["Al", "4b", 0.5, 0.5, 0.5], ["Sb", "16e", 0.3746, 0.3746, 0.3746], ["Sb", "16e", 0.875, 0.875, 0.875]], "relaxed_in": "r²SCAN+rVV10", "starting_structure": "an ordered model of a disordered alloy, made by putting other elements into a structure from the Materials Project or the Crystallography Open Database and relaxing it with the learned potential PET-OMat", "slab": {"atoms": 80, "thickness_A": 18.4, "surface_cell": {"a": 8.64, "b": 14.97, "gamma": 106.8}}}, "ground_state": {"method": "r²SCAN+rVV10", "program": "dft", "energy_above_hull_meV_per_atom": 1, "magnetic_order": "none"}, "notes_on_the_results": {"notes": ["As cut, the slab has an electric field inside, from a polar cut or from charge that passes between its sides, and it wasn't relaxed. Another termination of this face needn't have one. Such a field tilts a slab's levels, and makes its energy depend on its thickness. So its figures are unreliable, and none is given as a value."], "on_the_method": {"known_error": "None applies, since it gives no value."}}, "run_times": {"this_property": ["The learned potential PET-OMat, first guess at the structure, which DFT may not use (16 atoms): 10 s on 4 vCPUs (AMD EPYC).", "The learned potential PET-OMat, screening and relaxations of candidate slabs, 4 runs (at most 128 atoms): from 62 s (1 face) to 3.8 min (7 faces) on 16 vCPUs (AMD EPYC), summing to 7.8 min.", "r²SCAN+rVV10 single point, 14 runs: from 15 s (32 atoms, 16 k-points, cell with vacuum) to 6.0 min (80 atoms, 28 k-points, cell with vacuum) on 16 vCPUs (AMD EPYC), summing to 27 min.", "r²SCAN+rVV10 single point, 5 runs: from 22 s (32 atoms, 4 k-points, cell with vacuum) to 2.7 min (16 atoms, 80 k-points) on 4 vCPUs, summing to 6.0 min.", "r²SCAN+rVV10 relaxation in a fixed cell, 4 runs (cell with vacuum): from 26 s (32 atoms, 9 k-points, 5 steps) to 1.7 min (80 atoms, 6 k-points, 5 steps) on 16 vCPUs, summing to 3.5 min.", "r²SCAN+rVV10 single point with band energies, 2 runs (cell with vacuum): 49 s (48 atoms, 16 k-points, bands at 11 k-points) and 3.7 min (80 atoms, 12 k-points, bands at 14 k-points) on 16 vCPUs (AMD EPYC).", "r²SCAN+rVV10 single point with band energies (16 atoms, 4×4×4 k-mesh, bands at 1 k-point): 14 s on 4 vCPUs (AMD EPYC).", "HSE06 single point with band energies (16 atoms, 4×4×4 k-mesh, bands at 1 k-point): 1.8 min on 16 vCPUs (AMD EPYC).", "HSE06 single point, 2 runs (4 k-points, cell with vacuum): 10 min (32 atoms) and 2.1 h (48 atoms) on 16 vCPUs.", "Together these used 49 vCPU-hours.", "These runs were for 5 cuts of its faces together."]}}